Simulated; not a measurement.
{"formula": "CuInO3", "space_group": "R3m", "property": "plasma frequency and Fermi velocity", "method": {"name": "r²SCAN", "program": "The DFT code and BoltzTraP2 26.3.1", "known_error": "In our tests on 28 metals, its plasma frequencies missed the measured ones by 13% in the median and were mostly too high, most of all in the magnets Fe and FeSn, at 1.7 and 2.6 times the measured."}, "notes": ["BoltzTraP2 interpolated the bands from 396 irreducible k-points. The sums over the Fermi surface are at 300 K, without spin–orbit coupling. The plasma frequency is Drude's, unscreened. All electrons are taken to have one mean free path λ, which isn't calculated. Correlations that make electrons heavier are left out."], "caution": "The crystal's structure or ground state is in some doubt; see the notes after the results.", "values": {"plasma_frequency_eV": 1.61, "rms_fermi_velocity_1e5_m_per_s": 1.79, "resistivity_times_mean_free_path_1e-16_ohm_m2": 35.0, "lowest_plasma_frequency_eV": 1.58, "highest_plasma_frequency_eV": 1.66, "resistivity_times_mean_free_path_along_best_axis_1e-16_ohm_m2": 31.1, "resistivity_times_mean_free_path_along_worst_axis_1e-16_ohm_m2": 37.2}, "structure": {"cell": {"a": 3.403, "c": 16.849}, "sites": [["Cu", "3a", 0, 0, 0], ["In", "3a", 0, 0, 0.4954], ["O", "3a", 0, 0, 0.1089], ["O", "3a", 0, 0, 0.3392], ["O", "3a", 0, 0, 0.8906]], "relaxed_in": "r²SCAN", "starting_structure": "a calculated one from the Alexandria database"}, "ground_state": {"method": "r²SCAN", "program": "dft", "energy_above_hull_meV_per_atom": 85, "magnetic_order": "none"}, "notes_on_the_results": {"notes": ["The plasma frequency is 1.58 eV in the ab plane and 1.66 along c, with a root mean square of 1.61.", "The resistivity times λ is 37.2 × 10⁻¹⁶ Ω m² in the ab plane and 31.1 along c, with a harmonic mean of 35.0.", "The remaining notes are on the crystal's structure and ground state.", "By the formula's charges, there are holes on its Cu or its anions, which r²SCAN may spread too far. So the real crystal may have moments or a gap, as most other salts with such holes do in our calculations."]}, "run_times": {"this_property": ["r²SCAN single point with band energies, 3 runs (5 atoms, 864 k-points): from 11 s (bands at 396 k-points) to 22 s (bands at 320 k-points) on 4 vCPUs, summing to 49 s.", "BoltzTraP2, band interpolation and Boltzmann transport, 2 runs (5 atoms, 2 bands): 3 s (144 irreducible k-points) and 3 s (396 irreducible k-points) on 4 vCPUs (Intel Xeon).", "Together these used 3.7 vCPU-minutes."]}}